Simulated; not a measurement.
{"formula": "Zn2GeSe4", "space_group": "I-4", "property": "second-order optical susceptibility", "method": {"name": "r²SCAN perturbation theory to third order, for the electrons at low frequency with the ions held", "program": "The DFT code, with our own scripts for the figures over directions", "known_error": "In our tests on CdTe, ZnGeP₂, GaAs and ZnO, whose gaps in r²SCAN are under 1.5 eV, the largest entries were 1.2, 1.2, 1.35 and 3.2 times those measured with infrared light (ZnO's by Zu et al., arXiv:2304.14532), and a smaller entry was far rougher."}, "notes": ["The response has local fields but no excitons, and keeps r²SCAN's own gap, which is about 1.5 eV on its k-mesh, though a mesh can miss the band edges.", "d is half of χ⁽²⁾, in Voigt's notation with x, y and z along a, b and c. Symmetry, and Kleinman's at low frequency, gives the entries that aren't listed, and all change sign in the inverted crystal.", "A powder's d is Kurtz and Perry's root mean square over orientations, which ignores phase matching. The largest d is a size, without its sign.", "The remaining notes are on the crystal's structure and ground state.", "The gap in r²SCAN is typically 20 to 30% too narrow, by our tests."], "caution": "The crystal's structure or ground state is in some doubt; see the notes after the results.", "structure": {"cell": {"a": 5.485, "c": 11.12}, "sites": [["Zn", "2a", 0, 0, 0], ["Zn", "2c", 0, 0.5, 0.25], ["Ge", "2b", 0, 0, 0.5], ["Se", "8g", 0.2257, 0.2586, 0.631]], "relaxed_in": "r²SCAN", "starting_structure": "a calculated one from the Alexandria database"}, "values": {"powder_d_pm_per_V": 44.0, "largest_d_with_pump_and_harmonic_polarised_alike_pm_per_V": 60.2, "light_polarised_for_that_d": "at θ = 55° from z and φ = −40° from x", "d_pm_per_V": {"d14": 51.3, "d31": -9.2}, "refractive_indices_for_light_polarised": {"across c": 2.673, "along c": 2.688}, "miller_ratio_pm_per_V": 0.187}, "ground_state": {"method": "r²SCAN", "program": "dft", "energy_above_hull_meV_per_atom": 16, "magnetic_order": "none"}, "notes_on_the_results": {"notes": ["Miller's ratio is the powder's d over the cube of the mean linear susceptibility. The run bounds its own numerical error at 0.04 pm/V in an entry of d.", "The remaining notes are on the crystal's structure and ground state.", "Another structure of this formula, one from the Materials Project in space group I-42m, lies 6 meV per atom below the crystal."]}, "run_times": {"this_property": ["r²SCAN DFPT Raman tensors and χ⁽²⁾ with their ground state (7 atoms, 5×5×5 k-mesh, 8×8×8 k-mesh for the density and further k-points of its own for the field's response): 2.9 min on 16 vCPUs (AMD EPYC)."]}}